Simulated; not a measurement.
{"formula": "Bi3WO7", "space_group": "C2", "property": "band gap", "method": {"name": "HSE06, without phonons or spin–orbit coupling", "program": "dft", "known_error": "In our one test on a magnet of a 4d or 5d metal HSE06's gap was about 2 eV wider than the measured one, and in 44 magnetic insulators of 3d metals it missed by 0.7 eV on average."}, "notes": ["Those differ slightly, which adds to the error of any difference between the runs, and can by itself fail a check.", "Whether the gap is direct is judged in the zone of the magnetic cell, which is twice as large as the crystal's primitive cell and folds its bands.", "Spin–orbit coupling, which is left out, may narrow or close this gap.", "In our tests on 266 insulators with bismuth, it took 0.45 eV off the gap in the median, and up to 1.7.", "An atomic sphere holds only a third to three quarters of a 4d or 5d ion's spin.", "The remaining notes are on the crystal's structure and ground state.", "The gap in r²SCAN+U may be too narrow, but a U on Mo or W can also open a gap in a crystal that is really a metal.", "The magnetic orders were compared without spin–orbit coupling, which is strong on W, and can change which is lowest.", "r²SCAN+U can choose the wrong magnetic order, or give one to a crystal that really has none.", "A U can give moments to a compound with one d electron that really has none, as it does the metal SrVO₃, and VO₂, whose ions really pair.", "With a U, an order of the d orbitals can distort a crystal far more than it really does."], "caution": "Some of these results are doubtful; see the notes after them.", "values": {"band_gap_eV": 1.57, "gap_type": "indirect, but nearly direct", "least_direct_gap_eV": 1.6, "band_gap_with_spin_orbit_eV": null, "sizes_of_the_largest_moments_within_atomic_spheres_μB": {"W": 0.36}}, "structure": {"cell": {"a": 7.762, "b": 11.046, "c": 7.621, "beta": 91.01}, "sites": [["Bi", "4c", 0.0474, 0, 0.2488], ["Bi", "4c", 0.2338, 0.26, 0.0205], ["Bi", "4c", 0.2386, 0.7418, 0.4927], ["W", "4c", 0.0055, 0.4909, 0.2504], ["O", "2a", 0, 0.1515, 0], ["O", "2a", 0, 0.4211, 0], ["O", "2a", 0, 0.891, 0], ["O", "2b", 0, 0.1589, 0.5], ["O", "2b", 0, 0.5284, 0.5], ["O", "2b", 0, 0.8774, 0.5], ["O", "4c", 0.1587, 0.6077, 0.1958], ["O", "4c", 0.1646, 0.3529, 0.2881], ["O", "4c", 0.202, 0.61, 0.7779], ["O", "4c", 0.2058, 0.3786, 0.7202]], "relaxed_in": "r²SCAN+U (U = 3 eV on W)", "starting_structure": "a calculated one from the Alexandria database"}, "ground_state": {"method": "r²SCAN+U", "program": "dft", "energy_above_hull_meV_per_atom": 80, "band_gap_eV": 1.68, "band_gap_with_spin_orbit_eV": 1.25, "magnetic_order": "antiferromagnetic"}, "notes_on_the_results": {"notes": ["HSE06 can hold up moments and open a false gap in a compound of a 4d or 5d metal that is really a metal, as many ruthenates and molybdates are.", "HSE06 with spin–orbit coupling isn't set up here for magnets. The change that the coupling makes in r²SCAN+U would leave a gap of 1.14 eV, but what it does to this partly filled shell there needn't hold in HSE06.", "The remaining notes are on the crystal's structure and ground state.", "The crystal's relaxation began in space group C222_1 with 22 atoms in the primitive cell, and didn't keep that symmetry.", "The ground state's band edges weren't searched for again with spin–orbit coupling, so its gap with that may be too wide."]}, "run_times": {"this_property": ["HSE06 single point with band energies, 2 runs (44 atoms, 12 k-points, spin-polarised): 2.0 min (bands at 1 k-point) and 2.0 min (bands at 3 k-points) on 32 vCPUs (AMD EPYC).", "PBEsol+U single point, 2 runs (44 atoms, 9 k-points, spin-polarised): 23 to 25 s each on 4 vCPUs (AMD EPYC).", "PBEsol+U search for the lowest filling of the orbitals (44 atoms, 9 k-points, spin-polarised, light settings): 1.9 min on 16 vCPUs (AMD EPYC).", "HSE06 single point with band energies (44 atoms, 12 k-points, bands at 3 k-points, spin-polarised): 8.8 min on 32 vCPUs (AMD EPYC).", "Together these used 7.4 vCPU-hours."]}}